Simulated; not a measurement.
{"formula": "Al4Sb3As", "space_group": "P-43m", "property": "quasiparticle band gap", "method": {"name": "G₀W₀ from r²SCAN, without phonons or spin–orbit coupling, but for the values that name the coupling", "program": "dft", "known_error": "In our tests on 16 semiconductors with heavy atoms, none an oxide, G₀W₀ from r²SCAN missed the measured band gap by 0.2 eV on average without spin–orbit coupling, and by 0.13 with it."}, "notes": ["For the gap with spin–orbit coupling, each band edge is moved as the coupling moves it in r²SCAN.", "The DFT code gives the quasiparticle levels, and our own scripts extrapolate them in plane waves and k-points and interpolate them onto a denser mesh of k-points."], "values": {"band_gap_eV": 1.7, "gap_type": "indirect", "valence_top_at": "Γ", "conduction_bottom_at": "R", "least_direct_gap_eV": 1.83, "least_direct_gap_at": "Γ", "numerical_error_eV": 0.06, "quasiparticle_weight_at_valence_top": 0.78, "quasiparticle_weight_at_conduction_bottom": 0.79, "gap_between_the_same_states_in_r²SCAN_eV": 1.17, "gap_between_the_same_states_with_bare_exchange_eV": 5.9, "band_gap_with_spin_orbit_eV": 1.52, "least_direct_gap_with_spin_orbit_eV": 1.64}, "structure": {"cell": {"a": 6.035}, "sites": [["Al", "4e", 0.2402, 0.2402, 0.2402], ["Sb", "3c", 0, 0.5, 0.5], ["As", "1a", 0, 0, 0]], "relaxed_in": "r²SCAN+rVV10", "starting_structure": "an ordered model of a disordered alloy, made by putting other elements into a structure from the Materials Project or the Crystallography Open Database and relaxing it with the learned potential PET-OMat"}, "ground_state": {"method": "r²SCAN+rVV10", "program": "dft", "energy_above_hull_meV_per_atom": 25, "band_gap_eV": 1.14, "band_gap_with_spin_orbit_eV": 0.96, "magnetic_order": "none"}, "notes_on_the_results": {"notes": ["G₀W₀ starts from r²SCAN without rVV10, whose gap on this structure is 1.17 eV.", "On 54 k-points, with the screening and the empty bands cut off at 100 eV, G₀W₀'s gap is an unconverged 1.64 eV. Extrapolating the mesh, from 32 and 54 points, changes that by +0.02 eV. Extrapolating the basis, by runs with harder PAW files and cutoffs of up to 260 eV on a coarser mesh, and by a remainder that is fitted to higher cutoffs in small cells, changes it by +0.05 eV. The numerical error is about ±0.06 eV, mostly from the basis."]}, "run_times": {"this_property": ["G₀W₀@r²SCAN quasiparticle energies with their ground state, 6 runs (8 atoms): from 8 s (2 k-points, 535 bands, 100 eV screening cutoff) to 1.8 min (54 k-points, 535 bands, 100 eV screening cutoff) on 4 vCPUs, summing to 4.2 min.", "r²SCAN+rVV10 single point with band energies (8 atoms, 54 k-points, bands at 6 k-points): 8 s on 4 vCPUs (AMD EPYC).", "r²SCAN single point, 2 runs (8 atoms): 6 s (54 k-points) and 7 s (256 k-points) on 4 vCPUs (AMD EPYC).", "r²SCAN single point with band energies, 2 runs (8 atoms, 54 k-points): 5 s (bands at 4 k-points) and 6 s (bands at 19 k-points) on 4 vCPUs (AMD EPYC).", "r²SCAN+SOC single point with band energies (8 atoms, 54 k-points, with a search for the band edges over many further k-points): 7 s on 16 vCPUs (AMD EPYC).", "Together these used 21 vCPU-minutes."]}}